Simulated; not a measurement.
{"formula": "YMgCu2Si2", "space_group": "P-3m1", "property": "optical response and colour of a metal", "method": {"name": "r²SCAN", "program": "dft", "known_error": "In our tests on 21 metals, its reflectance near 633 nm missed the measured one by 4 percentage points in the median, but by 19 to 28 in copper, TiN and AuAl₂, and in an earlier test by 38 in VN."}, "notes": ["The spectrum is that of independent particles, without local fields or spin–orbit coupling. The free electrons' damping isn't calculated, but taken as 0.1 eV. The transitions between bands are smeared by 0.1 eV, and their lifetimes, which would smooth peaks and dips, are left out.", "A reflectance is a flat surface's at normal incidence, and the colour is that of its mirror reflection in daylight. They and ε are means over polarisations. The film is free-standing and has that mean ε, and the sunlight is AM1.5G. The sphere is far smaller than the wavelength, and a value for a range is a mean over photon energy. The dip is the lowest clear local minimum from 390 to 750 nm, and its place is only rough.", "r²SCAN puts the filled d bands of Cu too high, so any transitions from them begin too low, in a true metal by some tenths of an eV.", "The lowest plasmon is taken as the first energy at which ε₁ rises through zero with an ε₂ under 2, or under 5 if that zero is sharp. The strongest peak of energy loss can lie far higher. Over 8 eV ε₁ often grazes zero, so the plasmon can be many eV wide, and another zero could have counted. Its energy hasn't been tested against measurement."], "values": {"unscreened_plasma_energy_of_free_electrons_eV": 4.94, "least_unscreened_plasma_energy_over_polarisations_eV": 4.74, "polarisation_of_plasmon_and_onset": "along c", "lowest_plasmon_eV": 15.07, "interband_onset_eV": null, "reflectance_percent": {"450 nm": 45, "550 nm": 44, "633 nm": 47, "650 nm": 47}, "permittivity_at_633_nm": {"ε1": 3.1, "ε2": 16}, "dip_in_reflectance": {"wavelength_nm": 500, "reflectance_percent": 43}, "interband_ε2": {"0.5 eV": 33, "0.75 eV": 18, "1 eV": 13, "1.25 eV": 13, "1.5 eV": 15, "2 eV": 15, "3 eV": 16, "5 eV": 9.2}, "colour_CIELAB": {"L*": 73, "a*": 3, "b*": 0, "C*": 3}, "sunlight_absorbed_by_an_opaque_piece_percent": 48, "daylight_through_a_10_nm_film_percent": 31, "width_of_hyperbolic_range_eV": 0.0, "absorption_of_a_small_sphere_in_water_um2_per_um3": {"400 to 700 nm": 14, "700 to 1350 nm": 8.3}, "mean_interband_ε2_from_800_to_2500_nm": 17}, "structure": {"cell": {"a": 4.094, "c": 6.789}, "sites": [["Y", "1a", 0, 0, 0], ["Mg", "1b", 0, 0, 0.5], ["Cu", "2d", "1/3", "2/3", 0.3073], ["Si", "2d", "1/3", "2/3", 0.732]], "relaxed_in": "r²SCAN", "starting_structure": "a calculated one from the Alexandria database"}, "ground_state": {"method": "r²SCAN", "program": "dft", "energy_above_hull_meV_per_atom": 48, "magnetic_order": "none"}, "notes_on_the_results": {"notes": ["The free electrons' plasma energy is 4.94 eV (4.7 across c and 5.3 along c). The plasmon is given for light polarised along c, where the crystal conducts best. That polarisation's ε₁ first rises through zero at 1.43 eV, but with an ε₂ of 16 that is too damped to count as a plasmon. The lowest zero that is sharp, or has little loss, is the plasmon at 15.07 eV.", "Up to 8 eV, the mean ε₂ of the transitions between bands has a local peak of 16 at 3.1 eV. For light polarised along c, the ε₂ of the transitions between bands is already over 1 at 0.3 eV, the lowest energy that is looked at, so no onset is given. A clear window, in which it stays under 1 just above the plasmon, is looked for only where the plasmon lies under 5 eV.", "At 633 nm, depending on the polarisation, it reflects 46% across c and 49% along c, a contrast of 4 points by the unrounded values.", "The absorption of a small sphere of it in water has no strong, clear peak between 0.5 and 5 eV, but rises to 57 μm² per μm³ by 5 eV. The sphere's plasmon needs ε₁ near −3.5 and a small ε₂.", "From 2.80 eV to 3.50 eV, ε₁ is negative for one polarisation and positive for another, and that is the widest of several such stretches. But to count as hyperbolic it has to be larger in size than ε₂ in both, and no such range is 0.05 eV wide. Within that stretch it comes nearest at 3.27 eV, where ε is 2.6 + 17i across c and −2.0 + 13i along c."]}, "run_times": {"this_property": ["r²SCAN single point with independent-particle optics (6 atoms, 756 k-points, 69 bands, k·p interpolation between the k-points): 34 s on 4 vCPUs (AMD EPYC)."]}}